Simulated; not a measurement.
{"formula": "Sr2MgPd4In3", "space_group": "P-4m2", "property": "electric field gradients and quadrupole couplings", "method": {"name": "r²SCAN", "program": "our DFT code", "known_error": "In our tests on 74 crystals, 83 quadrupole couplings of various elements lay typically 10% from the measured ones, and within 25% four times in five, though small ones can be far off."}, "notes": ["The gradients are for atoms at rest. Vzz is the tensor's principal value of largest size. A coupling is the size of eQVzz/h, for the isotope's tabulated quadrupole moment Q (Stone, IAEA, INDC(NDS)-0833, 2021). A site's number counts its element's sites in the structure's order.", "Spin–orbit coupling is left out, which can move the gradients at and beside In. In our tests it moved some heavy elements' by next to nothing, and Bi's in Bi₂Se₃ by over half."], "caution": "Some of these results are doubtful; see the notes after them.", "values": {"sites": {"Sr": {"Vzz_1e21_V_per_m2": -0.44, "asymmetry": 0.32, "isotope": "87Sr", "quadrupole_coupling_size_MHz": 3.27, "highest_NQR_line_MHz": 0.54}, "Mg": {"Vzz_1e21_V_per_m2": 1.15, "asymmetry": 0.0, "isotope": "25Mg", "quadrupole_coupling_size_MHz": 5.55, "highest_NQR_line_MHz": 1.66}, "Pd1": {"Vzz_1e21_V_per_m2": 6.45, "asymmetry": 0.0, "isotope": "105Pd", "quadrupole_coupling_size_MHz": 103, "highest_NQR_line_MHz": 30.9}, "Pd2": {"Vzz_1e21_V_per_m2": 6.33, "asymmetry": 0.0, "isotope": "105Pd", "quadrupole_coupling_size_MHz": 101, "highest_NQR_line_MHz": 30.3}, "Pd3": {"Vzz_1e21_V_per_m2": 4.59, "asymmetry": 0.23, "isotope": "105Pd", "quadrupole_coupling_size_MHz": 73.2, "highest_NQR_line_MHz": 21.7}, "In1": {"Vzz_1e21_V_per_m2": 5.55, "asymmetry": 0.0, "Vzz_axis": "along c", "isotope": "115In", "quadrupole_coupling_size_MHz": 104, "highest_NQR_line_MHz": 17.3}, "In2": {"Vzz_1e21_V_per_m2": -3.99, "asymmetry": 0.06, "Vzz_axis": "along c (towards a neighbouring Pd)", "isotope": "115In", "quadrupole_coupling_size_MHz": 74.5, "highest_NQR_line_MHz": 12.4}}}, "structure": {"cell": {"a": 4.706, "c": 10.507}, "sites": [["Sr", "2g", 0, 0.5, 0.2632], ["Mg", "1a", 0, 0, 0], ["Pd", "1c", 0.5, 0.5, 0.5], ["Pd", "1d", 0, 0, 0.5], ["Pd", "2g", 0, 0.5, 0.8744], ["In", "1b", 0.5, 0.5, 0], ["In", "2g", 0, 0.5, 0.6219]], "relaxed_in": "r²SCAN", "starting_structure": "a calculated one from the Alexandria database"}, "ground_state": {"method": "r²SCAN", "program": "our DFT code", "energy_above_hull_meV_per_atom": 47, "magnetic_order": "none"}, "notes_on_the_results": {"notes": ["By Löwdin's projections, In1's p orbital along the axis of Vzz holds 0.73 electrons, and the two across it 0.85 each on average; In2's p orbital along the axis of Vzz holds 0.77 electrons, and the two across it 0.72 each on average. These counts move charge from anions to cations, so they compare only between sites with like neighbours, and to about 0.03 electron. In our tests an imbalance of under 0.2 electron followed the gradient poorly.", "The gradient at Pd1, Pd2 and Pd3 is what is left of large parts that cancel. In our repeats of gradients over 0.3 × 10²¹ V/m² that passed our other checks, our DFT code's and VASP's sizes differed by over a quarter at 3 of 36 sites of Pd and 12 of 55 of Pt.", "At Sr, Mg, Pd1, Pd2 and Pd3, a coarser mesh of k-points may change the gradient by up to a quarter, or by 0.04 × 10²¹ V/m² where it is small."]}, "run_times": {"this_property": ["Our DFT code, r²SCAN single point with electric field gradients (10 atoms, 1,690 k-points): 24 s on 16 vCPUs (AMD EPYC).", "Our DFT code, r²SCAN single point with electric field gradients (10 atoms, 784 k-points): 79 s on 4 vCPUs (AMD EPYC).", "Our DFT code, r²SCAN single point (10 atoms, 384 k-points): 43 s on 4 vCPUs (AMD EPYC).", "Together these used 15 vCPU-minutes."]}}